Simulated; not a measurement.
{"material": "amorphous Nb₀.₉Dy₀.₁O₁.₇₅N₀.₄₄ on 4H-SiC", "family": "amorphous insulators on GaN and silicon carbide", "design": {"channel": "4H-SiC", "host": "Nb", "guest": "Dy", "share": 0.1, "nitrogen": 0.2}, "what": "one periodic stack of amorphous Nb₀.₉Dy₀.₁O₁.₇₅N₀.₄₄ and 4H-SiC(0001), with two interfaces", "formula": "Dy3Nb27C120H24N16O60Si120", "method": "Quenched from the melt with the learned potential PET-MAD, and partly relaxed in r²SCAN (our DFT code) with the channel's inner planes held. The barriers use this stack's line-up, HSE06 edges for the channel, and dielectric-dependent PBE0 edges for the vibrating glass. The channel is two mirrored halves, whose backs are capped with hydrogen and face each other across a gap.", "check_against_measurements": {"summary": "Barriers for holes were compared with 18 photoemission values from three groups, mostly of simple oxides on GaN. A change of insulator within one group's values was 0.63 eV off, against 1.03 eV for predicting no change, but among the metal oxides alone it was hardly better than predicting no change. Barriers for electrons failed the same check (1.6 eV off, no better than no change), and oxynitrides, the interface's own dipole and the other properties are unchecked.", "properties": {"barrier for holes": {"bar": "missed, with an error in a change of 0.63 eV, where 0.5 was allowed and predicting no change gives 1.03", "least_change_taken_as_resolved": "0.65 eV"}}, "failed": {"barrier for electrons": "an error in a change of 1.63 eV, against a bar of 0.50 and 1.60 for predicting no change"}}, "known_limit": "Against 12 measured cases on GaN and SiC, ten of this method's conduction edges were within about 0.8 eV, as often high as low. MgO's was about 3 eV too low, and that of an oxide of Al and Ti 1.5 eV too high. So a change in the barrier for electrons between insulators was no better than predicting none. Where our DFT code holds a lanthanide's 4f shell in the core, it uses pslibrary's PAW files with an added f projector. That projector was set by agreement with VASP, so a repeat in VASP isn't wholly independent.", "caveats": ["The learned potential treated Dy as Y. DFT has Dy with its 4f shell in the core, so the edges leave out any 4f levels.", "By our own rule, a cell is partly crystallised if its cations' strongest Bragg peak is over half a perfect crystal's. Glassy ones have 0.15 to 0.4 of it, and some lie between.", "The hybrid's gaps of these glasses can miss those of real films by about 2 eV either way. Silica's is 9.9 eV against a measured 8.9 (Afanas'ev and Stesmans, 2000), and MgO's barriers on GaN are 2.3 eV for holes and 0.1 for electrons, against a measured 1.2 and 2.8 (Supardan and colleagues, 2019)."], "quench_ps": 14.1, "partly_crystallised": false, "strongest_bragg_peak_of_the_cations": 0.254, "barriers_ev": {"electrons": -0.705, "holes": 1.347}, "r2scan_gap_at_one_k_point_ev": 1.566, "largest_force_left_ev_angstrom": 0.669, "structure_from_learned_potential": {"lattice_angstrom": [[9.228, 5.328, 0.0], [-9.228, 5.328, 0.0], [0.0, 0.0, 47.429]], "sites_fractional": [["Si", 0.9959, 0.4954, 0.5781], ["Si", 0.1678, 0.834, 0.5777], ["Si", 0.9981, 0.0001, 0.5774], ["Si", 0.1685, 0.3296, 0.5774], ["Si", 0.3317, 0.6637, 0.5804], ["Si", 0.3314, 0.1635, 0.5767], ["Si", 0.5006, 0.5015, 0.577], ["Si", 0.6715, 0.8386, 0.5798], ["Si", 0.4996, 0.9985, 0.5766], ["Si", 0.6643, 0.3299, 0.5762], ["Si", 0.8294, 0.6609, 0.5789], ["Si", 0.8309, 0.1669, 0.5766], ["C", 0.1664, 0.6653, 0.5656], ["C", 0.3331, 0.9985, 0.5637], ["C", 0.1656, 0.1631, 0.5636], ["C", 0.3326, 0.5, 0.5649], ["C", 0.5001, 0.83, 0.566], ["C", 0.4979, 0.3323, 0.5642], ["C", 0.6683, 0.6702, 0.5652], ["C", 0.833, 0.001, 0.564], ["C", 0.665, 0.1646, 0.5633], ["C", 0.8308, 0.4978, 0.5639], ["C", 0.9979, 0.8308, 0.5657], ["C", 0.001, 0.3314, 0.5647], ["Si", 0.167, 0.6664, 0.5254], ["Si", 0.3331, 0.9996, 0.5244], ["Si", 0.1663, 0.166, 0.5244], ["Si", 0.333, 0.5005, 0.525], ["Si", 0.4999, 0.832, 0.5255], ["Si", 0.4995, 0.3332, 0.5245], ["Si", 0.6673, 0.6679, 0.5252], ["Si", 0.833, 0.9999, 0.5246], ["Si", 0.6664, 0.1663, 0.5241], ["Si", 0.833, 0.5, 0.5246], ["Si", 0.9993, 0.8325, 0.5252], ["Si", 0.0003, 0.3331, 0.5249], ["C", 0.1667, 0.5, 0.5116], ["C", 0.3333, 0.8333, 0.5116], ["C", 0.1667, 1.0, 0.5116], ["C", 0.3333, 0.3333, 0.5116], ["C", 0.5, 0.6667, 0.5116], ["C", 0.5, 0.1667, 0.5116], ["C", 0.6667, 0.5, 0.5116], ["C", 0.8333, 0.8333, 0.5116], ["C", 0.6667, 1.0, 0.5116], ["C", 0.8333, 0.3333, 0.5116], ["C", 0.0, 0.6667, 0.5116], ["C", 0.0, 0.1667, 0.5116], ["Si", 0.1667, 0.5, 0.4716], ["Si", 0.3333, 0.8333, 0.4716], ["Si", 0.1667, 1.0, 0.4716], ["Si", 0.3333, 0.3333, 0.4716], ["Si", 0.5, 0.6667, 0.4716], ["Si", 0.5, 0.1667, 0.4716], ["Si", 0.6667, 0.5, 0.4716], ["Si", 0.8333, 0.8333, 0.4716], ["Si", 0.6667, 1.0, 0.4716], ["Si", 0.8333, 0.3333, 0.4716], ["Si", 0.0, 0.6667, 0.4716], ["Si", 0.0, 0.1667, 0.4716], ["C", 0.1667, 0.6667, 0.4583], ["C", 0.3333, 0.0, 0.4583], ["C", 0.1667, 0.1667, 0.4583], ["C", 0.3333, 0.5, 0.4583], ["C", 0.5, 0.8333, 0.4583], ["C", 0.5, 0.3333, 0.4583], ["C", 0.6667, 0.6667, 0.4583], ["C", 0.8333, 0.0, 0.4583], ["C", 0.6667, 0.1667, 0.4583], ["C", 0.8333, 0.5, 0.4583], ["C", 0.0, 0.8333, 0.4583], ["C", 0.0, 0.3333, 0.4583], ["Si", 0.1667, 0.6667, 0.4185], ["Si", 0.3333, 0.0, 0.4185], ["Si", 0.1667, 0.1667, 0.4185], ["Si", 0.3333, 0.5, 0.4185], ["Si", 0.5, 0.8333, 0.4185], ["Si", 0.5, 0.3333, 0.4185], ["Si", 0.6667, 0.6667, 0.4185], ["Si", 0.8333, 0.0, 0.4185], ["Si", 0.6667, 0.1667, 0.4185], ["Si", 0.8333, 0.5, 0.4185], ["Si", 0.0, 0.8333, 0.4185], ["Si", 0.0, 0.3333, 0.4185], ["C", 1.0, 0.5, 0.4054], ["C", 0.1667, 0.8333, 0.4054], ["C", 0.0, 0.0, 0.4054], ["C", 0.1667, 0.3333, 0.4054], ["C", 0.3333, 0.6667, 0.4054], ["C", 0.3333, 0.1667, 0.4054], ["C", 0.5, 0.5, 0.4054], ["C", 0.6667, 0.8333, 0.4054], ["C", 0.5, 1.0, 0.4054], ["C", 0.6667, 0.3333, 0.4054], ["C", 0.8333, 0.6667, 0.4054], ["C", 0.8333, 0.1667, 0.4054], ["Si", 1.0, 0.5, 0.3654], ["Si", 0.1667, 0.8333, 0.3654], ["Si", 0.0, 0.0, 0.3654], ["Si", 0.1667, 0.3333, 0.3654], ["Si", 0.3333, 0.6667, 0.3654], ["Si", 0.3333, 0.1667, 0.3654], ["Si", 0.5, 0.5, 0.3654], ["Si", 0.6667, 0.8333, 0.3654], ["Si", 0.5, 1.0, 0.3654], ["Si", 0.6667, 0.3333, 0.3654], ["Si", 0.8333, 0.6667, 0.3654], ["Si", 0.8333, 0.1667, 0.3654], ["C", 0.1667, 0.6667, 0.3522], ["C", 0.3333, 0.0, 0.3522], ["C", 0.1667, 0.1667, 0.3522], ["C", 0.3333, 0.5, 0.3522], ["C", 0.5, 0.8333, 0.3522], ["C", 0.5, 0.3333, 0.3522], ["C", 0.6667, 0.6667, 0.3522], ["C", 0.8333, 0.0, 0.3522], ["C", 0.6667, 0.1667, 0.3522], ["C", 0.8333, 0.5, 0.3522], ["C", 0.0, 0.8333, 0.3522], ["C", 0.0, 0.3333, 0.3522], ["H", 0.1667, 0.6667, 0.3296], ["H", 0.3333, 0.0, 0.3296], ["H", 0.1667, 0.1667, 0.3296], ["H", 0.3333, 0.5, 0.3296], ["H", 0.5, 0.8333, 0.3296], ["H", 0.5, 0.3333, 0.3296], ["H", 0.6667, 0.6667, 0.3296], ["H", 0.8333, 0.0, 0.3296], ["H", 0.6667, 0.1667, 0.3296], ["H", 0.8333, 0.5, 0.3296], ["H", 0.0, 0.8333, 0.3296], ["H", 0.0, 0.3333, 0.3296], ["Si", 0.9958, 0.4982, 0.9981], ["Si", 0.1642, 0.8438, 0.9974], ["Si", 0.9927, 0.0045, 0.9991], ["Si", 0.1664, 0.3369, 1.0], ["Si", 0.3338, 0.67, 0.0006], ["Si", 0.3299, 0.1695, 0.9999], ["Si", 0.5036, 0.505, 1.0], ["Si", 0.6653, 0.8356, 0.0038], ["Si", 0.4964, 0.9987, 0.9995], ["Si", 0.6623, 0.3293, 0.9984], ["Si", 0.8353, 0.6702, 0.9981], ["Si", 0.8307, 0.1685, 0.0017], ["C", 0.1638, 0.6709, 0.0105], ["C", 0.3307, 0.0018, 0.0129], ["C", 0.1625, 0.1688, 0.0129], ["C", 0.3344, 0.5027, 0.0131], ["C", 0.4968, 0.8337, 0.0145], ["C", 0.4997, 0.3363, 0.0124], ["C", 0.6691, 0.6688, 0.0136], ["C", 0.8308, 0.0032, 0.0147], ["C", 0.6632, 0.166, 0.0136], ["C", 0.8306, 0.4993, 0.0118], ["C", 0.9986, 0.8385, 0.0123], ["C", 0.9993, 0.3359, 0.0132], ["Si", 0.1657, 0.6678, 0.052], ["Si", 0.3324, 0.9998, 0.0526], ["Si", 0.1657, 0.1667, 0.0527], ["Si", 0.3337, 0.5003, 0.053], ["Si", 0.499, 0.8335, 0.0537], ["Si", 0.5004, 0.3339, 0.0526], ["Si", 0.6675, 0.6664, 0.0532], ["Si", 0.8336, 0.0008, 0.0538], ["Si", 0.6658, 0.1667, 0.0531], ["Si", 0.8329, 0.4997, 0.0522], ["Si", 0.0002, 0.8344, 0.0524], ["Si", 0.9999, 0.3342, 0.053], ["C", 0.1667, 0.5, 0.0662], ["C", 0.3333, 0.8333, 0.0662], ["C", 0.1667, 1.0, 0.0662], ["C", 0.3333, 0.3333, 0.0662], ["C", 0.5, 0.6667, 0.0662], ["C", 0.5, 0.1667, 0.0662], ["C", 0.6667, 0.5, 0.0662], ["C", 0.8333, 0.8333, 0.0662], ["C", 0.6667, 1.0, 0.0662], ["C", 0.8333, 0.3333, 0.0662], ["C", 0.0, 0.6667, 0.0662], ["C", 0.0, 0.1667, 0.0662], ["Si", 0.1667, 0.5, 0.1062], ["Si", 0.3333, 0.8333, 0.1062], ["Si", 0.1667, 1.0, 0.1062], ["Si", 0.3333, 0.3333, 0.1062], ["Si", 0.5, 0.6667, 0.1062], ["Si", 0.5, 0.1667, 0.1062], ["Si", 0.6667, 0.5, 0.1062], ["Si", 0.8333, 0.8333, 0.1062], ["Si", 0.6667, 1.0, 0.1062], ["Si", 0.8333, 0.3333, 0.1062], ["Si", 0.0, 0.6667, 0.1062], ["Si", 0.0, 0.1667, 0.1062], ["C", 0.1667, 0.6667, 0.1195], ["C", 0.3333, 0.0, 0.1195], ["C", 0.1667, 0.1667, 0.1195], ["C", 0.3333, 0.5, 0.1195], ["C", 0.5, 0.8333, 0.1195], ["C", 0.5, 0.3333, 0.1195], ["C", 0.6667, 0.6667, 0.1195], ["C", 0.8333, 0.0, 0.1195], ["C", 0.6667, 0.1667, 0.1195], ["C", 0.8333, 0.5, 0.1195], ["C", 0.0, 0.8333, 0.1195], ["C", 0.0, 0.3333, 0.1195], ["Si", 0.1667, 0.6667, 0.1593], ["Si", 0.3333, 0.0, 0.1593], ["Si", 0.1667, 0.1667, 0.1593], ["Si", 0.3333, 0.5, 0.1593], ["Si", 0.5, 0.8333, 0.1593], ["Si", 0.5, 0.3333, 0.1593], ["Si", 0.6667, 0.6667, 0.1593], ["Si", 0.8333, 0.0, 0.1593], ["Si", 0.6667, 0.1667, 0.1593], ["Si", 0.8333, 0.5, 0.1593], ["Si", 0.0, 0.8333, 0.1593], ["Si", 0.0, 0.3333, 0.1593], ["C", 1.0, 0.5, 0.1724], ["C", 0.1667, 0.8333, 0.1724], ["C", 0.0, 0.0, 0.1724], ["C", 0.1667, 0.3333, 0.1724], ["C", 0.3333, 0.6667, 0.1724], ["C", 0.3333, 0.1667, 0.1724], ["C", 0.5, 0.5, 0.1724], ["C", 0.6667, 0.8333, 0.1724], ["C", 0.5, 1.0, 0.1724], ["C", 0.6667, 0.3333, 0.1724], ["C", 0.8333, 0.6667, 0.1724], ["C", 0.8333, 0.1667, 0.1724], ["Si", 1.0, 0.5, 0.2123], ["Si", 0.1667, 0.8333, 0.2123], ["Si", 0.0, 0.0, 0.2123], ["Si", 0.1667, 0.3333, 0.2123], ["Si", 0.3333, 0.6667, 0.2123], ["Si", 0.3333, 0.1667, 0.2123], ["Si", 0.5, 0.5, 0.2123], ["Si", 0.6667, 0.8333, 0.2123], ["Si", 0.5, 1.0, 0.2123], ["Si", 0.6667, 0.3333, 0.2123], ["Si", 0.8333, 0.6667, 0.2123], ["Si", 0.8333, 0.1667, 0.2123], ["C", 0.1667, 0.6667, 0.2256], ["C", 0.3333, 0.0, 0.2256], ["C", 0.1667, 0.1667, 0.2256], ["C", 0.3333, 0.5, 0.2256], ["C", 0.5, 0.8333, 0.2256], ["C", 0.5, 0.3333, 0.2256], ["C", 0.6667, 0.6667, 0.2256], ["C", 0.8333, 0.0, 0.2256], ["C", 0.6667, 0.1667, 0.2256], ["C", 0.8333, 0.5, 0.2256], ["C", 0.0, 0.8333, 0.2256], ["C", 0.0, 0.3333, 0.2256], ["H", 0.1667, 0.6667, 0.2482], ["H", 0.3333, 0.0, 0.2482], ["H", 0.1667, 0.1667, 0.2482], ["H", 0.3333, 0.5, 0.2482], ["H", 0.5, 0.8333, 0.2482], ["H", 0.5, 0.3333, 0.2482], ["H", 0.6667, 0.6667, 0.2482], ["H", 0.8333, 0.0, 0.2482], ["H", 0.6667, 0.1667, 0.2482], ["H", 0.8333, 0.5, 0.2482], ["H", 0.0, 0.8333, 0.2482], ["H", 0.0, 0.3333, 0.2482], ["O", 0.0613, 0.1428, 0.6588], ["O", 0.3445, 0.7132, 0.8647], ["O", 0.9644, 0.3947, 0.752], ["Nb", 0.7332, 0.2562, 0.6434], ["O", 0.385, 0.9423, 0.8967], ["O", 0.8187, 0.6432, 0.6135], ["O", 0.6763, 0.1406, 0.7689], ["O", 0.3239, 0.1697, 0.9663], ["N", 0.2862, 0.4279, 0.6628], ["O", 0.3445, 0.9893, 0.789], ["O", 0.1364, 0.2727, 0.7084], ["Nb", 0.2847, 0.0086, 0.8263], ["O", 0.6476, 0.6318, 0.6653], ["N", 0.5522, 0.1364, 0.6618], ["Nb", 0.7357, 0.854, 0.8819], ["O", 0.7562, 0.2824, 0.8603], ["Dy", 0.0044, 0.6525, 0.641], ["Nb", 0.2204, 0.7459, 0.8802], ["O", 0.3219, 0.1508, 0.6113], ["N", 0.4634, 0.0976, 0.8452], ["O", 0.1014, 0.5385, 0.6624], ["O", 0.9057, 0.9537, 0.8584], ["Nb", 0.0605, 0.5582, 0.7787], ["O", 0.0563, 0.5407, 0.8674], ["Nb", 0.6337, 0.5059, 0.6413], ["Nb", 0.8539, 0.0229, 0.6379], ["N", 0.284, 0.8298, 0.6635], ["O", 0.5687, 0.2351, 0.8999], ["N", 0.8311, 0.4779, 0.9145], ["Nb", 0.4989, 0.9578, 0.7776], ["N", 0.9906, 0.482, 0.9609], ["O", 0.8967, 0.9629, 0.912], ["Nb", 0.9487, 0.3725, 0.8486], ["O", 0.3446, 0.5293, 0.9185], ["O", 0.2956, 0.5094, 0.7407], ["Nb", 0.1792, 0.8806, 0.6944], ["O", 0.0069, 0.2358, 0.8462], ["N", 0.2682, 0.0737, 0.6657], ["Nb", 0.3248, 0.4345, 0.705], ["O", 0.8615, 0.0947, 0.7279], ["Dy", 0.4312, 0.1048, 0.937], ["O", 0.1828, 0.738, 0.72], ["Nb", 0.1474, 0.4634, 0.9353], ["O", 0.3458, 0.6695, 0.9653], ["O", 0.5517, 0.8884, 0.8043], ["O", 0.675, 0.6631, 0.8758], ["Nb", 0.9564, 0.7301, 0.8218], ["O", 0.4493, 0.3609, 0.7112], ["O", 0.1778, 0.8443, 0.6125], ["O", 0.3299, 0.6574, 0.6153], ["O", 0.2229, 0.0918, 0.9162], ["O", 0.8167, 0.163, 0.6114], ["Nb", 0.0714, 0.9578, 0.9345], ["O", 0.6585, 0.8374, 0.9692], ["O", 0.9075, 0.8674, 0.809], ["Nb", 0.9656, 0.6376, 0.9368], ["O", 0.9429, 0.1393, 0.7895], ["O", 0.8256, 0.9342, 0.673], ["N", 0.1473, 0.8204, 0.8431], ["O", 0.9883, 0.0085, 0.6119], ["Nb", 0.7835, 0.9905, 0.9414], ["Nb", 0.2605, 0.2514, 0.642], ["Nb", 0.3314, 0.6977, 0.7303], ["O", 0.1697, 0.356, 0.9655], ["O", 0.981, 0.4851, 0.6115], ["O", 0.9926, 0.4323, 0.8103], ["O", 0.6443, 0.9559, 0.8672], ["O", 0.3587, 0.0489, 0.7147], ["O", 0.8243, 0.5646, 0.84], ["Nb", 0.9835, 0.0795, 0.698], ["O", 0.8334, 0.1727, 0.6611], ["Dy", 0.6971, 0.4579, 0.8785], ["O", 0.4895, 0.9871, 0.9658], ["Nb", 0.9951, 0.0665, 0.8253], ["N", 0.9651, 0.0078, 0.9631], ["O", 0.0034, 0.3276, 0.9154], ["Nb", 0.2887, 0.6069, 0.656], ["N", 0.6236, 0.8185, 0.9187], ["O", 0.7001, 0.8713, 0.6145], ["O", 0.8289, 0.1644, 0.9668], ["O", 0.0302, 0.7977, 0.9092], ["Nb", 0.353, 0.9852, 0.6388], ["Nb", 0.4903, 0.6616, 0.9419], ["O", 0.1651, 0.6458, 0.9176], ["O", 0.0048, 0.7737, 0.6778], ["Nb", 0.8677, 0.1947, 0.7602], ["O", 0.5198, 0.5324, 0.965], ["O", 0.6584, 0.3164, 0.6104], ["O", 0.1855, 0.316, 0.6112], ["N", 0.3812, 0.6507, 0.6946], ["O", 0.7186, 0.1107, 0.9194], ["O", 0.4928, 0.9973, 0.6109], ["N", 0.1859, 0.117, 0.8238], ["N", 0.9769, 0.6676, 0.7852], ["N", 0.4608, 0.3333, 0.6559], ["Nb", 0.7964, 0.3068, 0.9373], ["Nb", 0.5595, 0.0794, 0.8762], ["O", 0.067, 0.984, 0.7117], ["O", 0.7802, 0.4415, 0.6574], ["O", 0.2547, 0.6876, 0.7732], ["O", 0.4994, 0.8641, 0.7428], ["O", 0.1555, 0.864, 0.9619], ["Nb", 0.4463, 0.1992, 0.6878], ["N", 0.6605, 0.3017, 0.9623], ["O", 0.5117, 0.5095, 0.611], ["N", 0.854, 0.671, 0.9622]]}, "structure_after_r2scan": {"lattice_angstrom": [[9.228, 5.328, 0.0], [-9.228, 5.328, 0.0], [0.0, 0.0, 47.429]], "sites_fractional": [["Si", 0.9963, 0.4954, 0.5785], ["Si", 0.168, 0.834, 0.578], ["Si", 0.9991, 0.0012, 0.5774], ["Si", 0.1697, 0.33, 0.5773], ["Si", 0.3318, 0.6638, 0.5804], ["Si", 0.3313, 0.1632, 0.5766], ["Si", 0.5014, 0.5027, 0.5769], ["Si", 0.6726, 0.8389, 0.5796], ["Si", 0.5, 0.9988, 0.5767], ["Si", 0.6648, 0.3303, 0.5763], ["Si", 0.8305, 0.6615, 0.5787], ["Si", 0.8313, 0.1668, 0.5765], ["C", 0.1663, 0.6653, 0.5659], ["C", 0.3333, 0.9983, 0.5639], ["C", 0.166, 0.1637, 0.5636], ["C", 0.3332, 0.5006, 0.565], ["C", 0.5007, 0.8304, 0.5663], ["C", 0.4984, 0.3328, 0.5645], ["C", 0.6693, 0.6704, 0.5652], ["C", 0.8337, 0.0014, 0.5641], ["C", 0.6654, 0.1651, 0.5635], ["C", 0.8317, 0.4979, 0.5641], ["C", 0.9987, 0.8317, 0.566], ["C", 0.0017, 0.3318, 0.5651], ["Si", 0.1668, 0.6663, 0.5255], ["Si", 0.3331, 0.9994, 0.5244], ["Si", 0.1663, 0.166, 0.5243], ["Si", 0.3331, 0.5005, 0.525], ["Si", 0.5001, 0.832, 0.5255], ["Si", 0.4996, 0.3332, 0.5246], ["Si", 0.6675, 0.668, 0.5251], ["Si", 0.8331, 1.0, 0.5246], ["Si", 0.6664, 0.1663, 0.5242], ["Si", 0.8331, 0.4999, 0.5247], ["Si", 0.9995, 0.8327, 0.5253], ["Si", 0.0005, 0.3331, 0.525], ["C", 0.1667, 0.5, 0.5116], ["C", 0.3333, 0.8333, 0.5116], ["C", 0.1667, 1.0, 0.5116], ["C", 0.3333, 0.3333, 0.5116], ["C", 0.5, 0.6667, 0.5116], ["C", 0.5, 0.1667, 0.5116], ["C", 0.6667, 0.5, 0.5116], ["C", 0.8333, 0.8333, 0.5116], ["C", 0.6667, 1.0, 0.5116], ["C", 0.8333, 0.3333, 0.5116], ["C", 0.0, 0.6667, 0.5116], ["C", 0.0, 0.1667, 0.5116], ["Si", 0.1667, 0.5, 0.4716], ["Si", 0.3333, 0.8333, 0.4716], ["Si", 0.1667, 1.0, 0.4716], ["Si", 0.3333, 0.3333, 0.4716], ["Si", 0.5, 0.6667, 0.4716], ["Si", 0.5, 0.1667, 0.4716], ["Si", 0.6667, 0.5, 0.4716], ["Si", 0.8333, 0.8333, 0.4716], ["Si", 0.6667, 1.0, 0.4716], ["Si", 0.8333, 0.3333, 0.4716], ["Si", 0.0, 0.6667, 0.4716], ["Si", 0.0, 0.1667, 0.4716], ["C", 0.1667, 0.6667, 0.4583], ["C", 0.3333, 0.0, 0.4583], ["C", 0.1667, 0.1667, 0.4583], ["C", 0.3333, 0.5, 0.4583], ["C", 0.5, 0.8333, 0.4583], ["C", 0.5, 0.3333, 0.4583], ["C", 0.6667, 0.6667, 0.4583], ["C", 0.8333, 0.0, 0.4583], ["C", 0.6667, 0.1667, 0.4583], ["C", 0.8333, 0.5, 0.4583], ["C", 0.0, 0.8333, 0.4583], ["C", 0.0, 0.3333, 0.4583], ["Si", 0.1667, 0.6667, 0.4185], ["Si", 0.3333, 0.0, 0.4185], ["Si", 0.1667, 0.1667, 0.4185], ["Si", 0.3333, 0.5, 0.4185], ["Si", 0.5, 0.8333, 0.4185], ["Si", 0.5, 0.3333, 0.4185], ["Si", 0.6667, 0.6667, 0.4185], ["Si", 0.8333, 0.0, 0.4185], ["Si", 0.6667, 0.1667, 0.4185], ["Si", 0.8333, 0.5, 0.4185], ["Si", 0.0, 0.8333, 0.4185], ["Si", 0.0, 0.3333, 0.4185], ["C", 1.0, 0.5, 0.4054], ["C", 0.1667, 0.8333, 0.4054], ["C", 0.0, 0.0, 0.4054], ["C", 0.1667, 0.3333, 0.4054], ["C", 0.3333, 0.6667, 0.4054], ["C", 0.3333, 0.1667, 0.4054], ["C", 0.5, 0.5, 0.4054], ["C", 0.6667, 0.8333, 0.4054], ["C", 0.5, 1.0, 0.4054], ["C", 0.6667, 0.3333, 0.4054], ["C", 0.8333, 0.6667, 0.4054], ["C", 0.8333, 0.1667, 0.4054], ["Si", 1.0, 0.5, 0.3654], ["Si", 0.1667, 0.8333, 0.3654], ["Si", 0.0, 0.0, 0.3654], ["Si", 0.1667, 0.3333, 0.3654], ["Si", 0.3333, 0.6667, 0.3654], ["Si", 0.3333, 0.1667, 0.3654], ["Si", 0.5, 0.5, 0.3654], ["Si", 0.6667, 0.8333, 0.3654], ["Si", 0.5, 1.0, 0.3654], ["Si", 0.6667, 0.3333, 0.3654], ["Si", 0.8333, 0.6667, 0.3654], ["Si", 0.8333, 0.1667, 0.3654], ["C", 0.1667, 0.6667, 0.3522], ["C", 0.3333, 0.0, 0.3522], ["C", 0.1667, 0.1667, 0.3522], ["C", 0.3333, 0.5, 0.3522], ["C", 0.5, 0.8333, 0.3522], ["C", 0.5, 0.3333, 0.3522], ["C", 0.6667, 0.6667, 0.3522], ["C", 0.8333, 0.0, 0.3522], ["C", 0.6667, 0.1667, 0.3522], ["C", 0.8333, 0.5, 0.3522], ["C", 0.0, 0.8333, 0.3522], ["C", 0.0, 0.3333, 0.3522], ["H", 0.1667, 0.6667, 0.3296], ["H", 0.3333, 0.0, 0.3296], ["H", 0.1667, 0.1667, 0.3296], ["H", 0.3333, 0.5, 0.3296], ["H", 0.5, 0.8333, 0.3296], ["H", 0.5, 0.3333, 0.3296], ["H", 0.6667, 0.6667, 0.3296], ["H", 0.8333, 0.0, 0.3296], ["H", 0.6667, 0.1667, 0.3296], ["H", 0.8333, 0.5, 0.3296], ["H", 0.0, 0.8333, 0.3296], ["H", 0.0, 0.3333, 0.3296], ["Si", 0.9981, 0.4966, 0.9981], ["Si", 0.1654, 0.8398, 0.9983], ["Si", 0.9953, 0.0024, 1.0], ["Si", 0.1673, 0.3358, 0.9997], ["Si", 0.3364, 0.669, 0.0005], ["Si", 0.3269, 0.1634, 0.9995], ["Si", 0.5044, 0.5035, 0.0004], ["Si", 0.6665, 0.8359, 0.0038], ["Si", 0.4979, 0.9979, 0.9999], ["Si", 0.6652, 0.3289, 0.9987], ["Si", 0.8357, 0.6673, 0.9991], ["Si", 0.832, 0.167, 0.0013], ["C", 0.1659, 0.6686, 0.0107], ["C", 0.3318, 1.0, 0.0132], ["C", 0.1642, 0.1684, 0.0129], ["C", 0.3352, 0.5012, 0.0131], ["C", 0.498, 0.8331, 0.0145], ["C", 0.4986, 0.3326, 0.0116], ["C", 0.6696, 0.6682, 0.0137], ["C", 0.8324, 0.0024, 0.0147], ["C", 0.665, 0.1652, 0.0135], ["C", 0.8323, 0.4976, 0.0122], ["C", 0.9997, 0.8363, 0.0128], ["C", 0.0004, 0.3342, 0.013], ["Si", 0.1662, 0.6672, 0.0522], ["Si", 0.3326, 0.9996, 0.0528], ["Si", 0.166, 0.1668, 0.0528], ["Si", 0.3337, 0.4999, 0.053], ["Si", 0.499, 0.8333, 0.0537], ["Si", 0.4998, 0.3329, 0.0524], ["Si", 0.6676, 0.6665, 0.0534], ["Si", 0.8336, 0.0007, 0.0539], ["Si", 0.6662, 0.1664, 0.053], ["Si", 0.8332, 0.499, 0.0524], ["Si", 0.0002, 0.834, 0.0527], ["Si", 1.0, 0.3337, 0.0529], ["C", 0.1667, 0.5, 0.0662], ["C", 0.3333, 0.8333, 0.0662], ["C", 0.1667, 1.0, 0.0662], ["C", 0.3333, 0.3333, 0.0662], ["C", 0.5, 0.6667, 0.0662], ["C", 0.5, 0.1667, 0.0662], ["C", 0.6667, 0.5, 0.0662], ["C", 0.8333, 0.8333, 0.0662], ["C", 0.6667, 1.0, 0.0662], ["C", 0.8333, 0.3333, 0.0662], ["C", 0.0, 0.6667, 0.0662], ["C", 0.0, 0.1667, 0.0662], ["Si", 0.1667, 0.5, 0.1062], ["Si", 0.3333, 0.8333, 0.1062], ["Si", 0.1667, 1.0, 0.1062], ["Si", 0.3333, 0.3333, 0.1062], ["Si", 0.5, 0.6667, 0.1062], ["Si", 0.5, 0.1667, 0.1062], ["Si", 0.6667, 0.5, 0.1062], ["Si", 0.8333, 0.8333, 0.1062], ["Si", 0.6667, 1.0, 0.1062], ["Si", 0.8333, 0.3333, 0.1062], ["Si", 0.0, 0.6667, 0.1062], ["Si", 0.0, 0.1667, 0.1062], ["C", 0.1667, 0.6667, 0.1195], ["C", 0.3333, 0.0, 0.1195], ["C", 0.1667, 0.1667, 0.1195], ["C", 0.3333, 0.5, 0.1195], ["C", 0.5, 0.8333, 0.1195], ["C", 0.5, 0.3333, 0.1195], ["C", 0.6667, 0.6667, 0.1195], ["C", 0.8333, 0.0, 0.1195], ["C", 0.6667, 0.1667, 0.1195], ["C", 0.8333, 0.5, 0.1195], ["C", 0.0, 0.8333, 0.1195], ["C", 0.0, 0.3333, 0.1195], ["Si", 0.1667, 0.6667, 0.1593], ["Si", 0.3333, 0.0, 0.1593], ["Si", 0.1667, 0.1667, 0.1593], ["Si", 0.3333, 0.5, 0.1593], ["Si", 0.5, 0.8333, 0.1593], ["Si", 0.5, 0.3333, 0.1593], ["Si", 0.6667, 0.6667, 0.1593], ["Si", 0.8333, 0.0, 0.1593], ["Si", 0.6667, 0.1667, 0.1593], ["Si", 0.8333, 0.5, 0.1593], ["Si", 0.0, 0.8333, 0.1593], ["Si", 0.0, 0.3333, 0.1593], ["C", 1.0, 0.5, 0.1724], ["C", 0.1667, 0.8333, 0.1724], ["C", 0.0, 0.0, 0.1724], ["C", 0.1667, 0.3333, 0.1724], ["C", 0.3333, 0.6667, 0.1724], ["C", 0.3333, 0.1667, 0.1724], ["C", 0.5, 0.5, 0.1724], ["C", 0.6667, 0.8333, 0.1724], ["C", 0.5, 1.0, 0.1724], ["C", 0.6667, 0.3333, 0.1724], ["C", 0.8333, 0.6667, 0.1724], ["C", 0.8333, 0.1667, 0.1724], ["Si", 1.0, 0.5, 0.2123], ["Si", 0.1667, 0.8333, 0.2123], ["Si", 0.0, 0.0, 0.2123], ["Si", 0.1667, 0.3333, 0.2123], ["Si", 0.3333, 0.6667, 0.2123], ["Si", 0.3333, 0.1667, 0.2123], ["Si", 0.5, 0.5, 0.2123], ["Si", 0.6667, 0.8333, 0.2123], ["Si", 0.5, 1.0, 0.2123], ["Si", 0.6667, 0.3333, 0.2123], ["Si", 0.8333, 0.6667, 0.2123], ["Si", 0.8333, 0.1667, 0.2123], ["C", 0.1667, 0.6667, 0.2256], ["C", 0.3333, 0.0, 0.2256], ["C", 0.1667, 0.1667, 0.2256], ["C", 0.3333, 0.5, 0.2256], ["C", 0.5, 0.8333, 0.2256], ["C", 0.5, 0.3333, 0.2256], ["C", 0.6667, 0.6667, 0.2256], ["C", 0.8333, 0.0, 0.2256], ["C", 0.6667, 0.1667, 0.2256], ["C", 0.8333, 0.5, 0.2256], ["C", 0.0, 0.8333, 0.2256], ["C", 0.0, 0.3333, 0.2256], ["H", 0.1667, 0.6667, 0.2482], ["H", 0.3333, 0.0, 0.2482], ["H", 0.1667, 0.1667, 0.2482], ["H", 0.3333, 0.5, 0.2482], ["H", 0.5, 0.8333, 0.2482], ["H", 0.5, 0.3333, 0.2482], ["H", 0.6667, 0.6667, 0.2482], ["H", 0.8333, 0.0, 0.2482], ["H", 0.6667, 0.1667, 0.2482], ["H", 0.8333, 0.5, 0.2482], ["H", 0.0, 0.8333, 0.2482], ["H", 0.0, 0.3333, 0.2482], ["O", 0.0637, 0.1373, 0.66], ["O", 0.3858, 0.7053, 0.8698], ["O", 0.9867, 0.361, 0.7668], ["Nb", 0.7404, 0.2608, 0.643], ["O", 0.4352, 0.9474, 0.9], ["O", 0.8215, 0.6451, 0.6136], ["O", 0.6977, 0.087, 0.779], ["O", 0.3061, 0.1456, 0.9655], ["N", 0.2783, 0.4232, 0.6639], ["O", 0.4003, 0.9877, 0.7973], ["O", 0.1182, 0.2682, 0.7091], ["Nb", 0.3506, 0.0336, 0.8323], ["O", 0.6558, 0.6295, 0.6653], ["N", 0.558, 0.1417, 0.6614], ["Nb", 0.7696, 0.8403, 0.8824], ["O", 0.8259, 0.2949, 0.8644], ["Dy", 0.0041, 0.6529, 0.6413], ["Nb", 0.2629, 0.75, 0.8819], ["O", 0.3189, 0.1465, 0.6111], ["N", 0.5322, 0.1329, 0.8516], ["O", 0.1044, 0.5429, 0.6632], ["O", 0.9384, 0.9102, 0.8588], ["Nb", 0.1298, 0.529, 0.7894], ["O", 0.0907, 0.5695, 0.8686], ["Nb", 0.6363, 0.5062, 0.6401], ["Nb", 0.8564, 0.0246, 0.6379], ["N", 0.2963, 0.8332, 0.6644], ["O", 0.6224, 0.2391, 0.9055], ["N", 0.8515, 0.4878, 0.9144], ["Nb", 0.5077, 0.8935, 0.7851], ["N", 0.0003, 0.4839, 0.9608], ["O", 0.9276, 0.9776, 0.9116], ["Nb", 0.0204, 0.3679, 0.8631], ["O", 0.3606, 0.5372, 0.9196], ["O", 0.2758, 0.5058, 0.7418], ["Nb", 0.1923, 0.8843, 0.6953], ["O", 0.0396, 0.2024, 0.8556], ["N", 0.2706, 0.0702, 0.6655], ["Nb", 0.3071, 0.4283, 0.7052], ["O", 0.8753, 0.0701, 0.7336], ["Dy", 0.4469, 0.1101, 0.9367], ["O", 0.2176, 0.7669, 0.724], ["Nb", 0.1675, 0.4803, 0.936], ["O", 0.3528, 0.6657, 0.9654], ["O", 0.5748, 0.8316, 0.8109], ["O", 0.6935, 0.6462, 0.8794], ["Nb", 0.0224, 0.7328, 0.8276], ["O", 0.4335, 0.3578, 0.7098], ["O", 0.1763, 0.8418, 0.6132], ["O", 0.3279, 0.656, 0.6155], ["O", 0.2505, 0.097, 0.9136], ["O", 0.8166, 0.1616, 0.6115], ["Nb", 0.1016, 0.9752, 0.9351], ["O", 0.6627, 0.8438, 0.9692], ["O", 0.0033, 0.8744, 0.8093], ["Nb", 0.9746, 0.644, 0.9386], ["O", 0.9785, 0.1143, 0.7965], ["O", 0.8228, 0.9351, 0.6733], ["N", 0.2146, 0.8446, 0.849], ["O", 0.9936, 0.0141, 0.6121], ["Nb", 0.8076, 0.9919, 0.9413], ["Nb", 0.2584, 0.2465, 0.6415], ["Nb", 0.3514, 0.7048, 0.7317], ["O", 0.171, 0.3542, 0.9649], ["O", 0.9812, 0.4847, 0.6122], ["O", 0.1037, 0.4338, 0.8238], ["O", 0.6856, 0.9518, 0.8679], ["O", 0.3736, 0.0605, 0.7141], ["O", 0.8572, 0.5886, 0.8441], ["Nb", 0.9794, 0.0704, 0.6993], ["O", 0.8404, 0.1777, 0.6611], ["Dy", 0.7223, 0.4456, 0.8758], ["O", 0.4918, 0.9887, 0.9661], ["Nb", 0.0485, 0.0613, 0.8306], ["N", 0.9739, 0.0048, 0.9638], ["O", 0.0547, 0.3629, 0.9065], ["Nb", 0.2895, 0.6064, 0.6561], ["N", 0.6577, 0.8144, 0.9192], ["O", 0.7044, 0.8723, 0.6145], ["O", 0.8334, 0.1636, 0.9662], ["O", 0.0437, 0.8098, 0.9123], ["Nb", 0.3545, 0.9831, 0.6387], ["Nb", 0.5101, 0.6668, 0.9426], ["O", 0.1868, 0.6595, 0.9204], ["O", 0.0154, 0.7581, 0.6818], ["Nb", 0.885, 0.1587, 0.7684], ["O", 0.5254, 0.5304, 0.9654], ["O", 0.6588, 0.3195, 0.6108], ["O", 0.1889, 0.3179, 0.6113], ["N", 0.382, 0.6506, 0.6953], ["O", 0.7622, 0.1202, 0.9171], ["O", 0.4949, 0.9984, 0.6111], ["N", 0.2462, 0.1359, 0.8299], ["N", 0.0419, 0.6305, 0.7964], ["N", 0.4568, 0.3328, 0.654], ["Nb", 0.7975, 0.3112, 0.9363], ["Nb", 0.6116, 0.0757, 0.8808], ["O", 0.0778, 0.9859, 0.7109], ["O", 0.7843, 0.4449, 0.6574], ["O", 0.3169, 0.6988, 0.7789], ["O", 0.5302, 0.8506, 0.7454], ["O", 0.1554, 0.8525, 0.9629], ["Nb", 0.4506, 0.2037, 0.6866], ["N", 0.6672, 0.3056, 0.9623], ["O", 0.5142, 0.5166, 0.611], ["N", 0.8531, 0.6616, 0.9634]]}, "definitions": "The barrier for holes is the channel's valence edge less the insulator's, and that for electrons is the insulator's conduction edge less the channel's. By our own rule, the glass's valence edge passes over one filled level for every 20 anions, which in oxides usually puts it 0.2 to 0.7 eV under the highest, and with nitrogen can put it further. Its conduction edge passes over up to as many empty levels that are spread over fewer than ten atoms.", "run_times": ["r²SCAN and HSE06 on the channel's crystal in our DFT code (8 atoms): 8 s on 16 vCPUs (Intel Xeon).", "melt, quench and vibrations of the glass with PET-MAD, 6 runs (102 atoms): 1,479 to 1,631 s each on 4 vCPUs (AMD EPYC).", "r²SCAN relaxation of the glass in our DFT code, 6 runs (102 atoms): 227 to 1,073 s each on 16 vCPUs (AMD EPYC, Intel Xeon).", "levels of the glass in our DFT code, once with HSE06 and twice with dielectric-dependent PBE0, 6 runs (102 atoms): 293 to 530 s each on 16 vCPUs (AMD EPYC, Intel Xeon).", "melt and quench of the insulator on the channel with PET-MAD, 10 runs (274 atoms): 668 to 3,452 s each on 16 vCPUs (AMD EPYC, Intel Xeon).", "r²SCAN relaxation of the stack in our DFT code, 10 runs (370 atoms): 207 to 444 s each on 16 vCPUs (AMD EPYC, Intel Xeon)."]}